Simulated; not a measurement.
{"formula": "Ca4EuO(BO3)3", "space_group": "Cm", "property": "refractive index and optical absorption", "method": {"name": "r²SCAN by independent particles, moved to HSE06's gap, without excitons, local fields, phonons or spin–orbit coupling", "program": "dft", "known_error": "We have no test on magnets, and in our tests on 54 other crystals with direct gaps over 1.2 eV, it missed the refractive index measured below the gap by 3% on average."}, "notes": ["Spin–orbit coupling, which is left out, splits a partly filled f shell, and may change the gap and this spectrum markedly.", "The onsets share the error of HSE06's gap. We have no test on trivalent europium, whose empty 4f level may set the gap, and in our tests on three chalcogenides of divalent europium, whose gaps start from 4f levels, HSE06 was 1 to 1.5 eV narrower than the measured gap.", "Coordinates of k are in the reciprocal axes of the conventional cell.", "The remaining notes are on the crystal's structure and ground state.", "r²SCAN puts Eu's filled 4f levels too high, which narrows the gap of a compound of divalent Eu or closes it, and its volume can be 5% too small. It also binds trivalent Eu too weakly, by about 0.6 eV for each Eu atom beyond its usual error, in our test against measurement.", "Beside the open 4f shell of trivalent Ce, Eu or Yb, the gap in r²SCAN usually opens at the 4f levels, and was 4 to 8 times too narrow in our tests on five oxides.", "r²SCAN can choose the wrong magnetic order, or give one to a crystal that really has none."], "caution": "Some of these results are doubtful; see the notes after them.", "structure": {"cell": {"a": 8.057, "b": 16.033, "c": 3.567, "beta": 101.4}, "sites": [["Ca", "4b", 0, 0.113, 0], ["Ca", "4b", 0.1246, 0.3168, 0.3321], ["Eu", "2a", 0.3587, 0, 0.6734], ["B", "2a", 0.7336, 0, 0.3737], ["B", "4b", 0.3123, 0.194, 0.7569], ["O", "2a", 0.1841, 0, 0.0874], ["O", "2a", 0.5586, 0, 0.2772], ["O", "4b", 0.1552, 0.17, 0.5595], ["O", "4b", 0.3283, 0.2687, 0.9503], ["O", "4b", 0.32, 0.4255, 0.4212], ["O", "4b", 0.4523, 0.1442, 0.756]], "relaxed_in": "r²SCAN", "starting_structure": "a calculated one from the Open Quantum Materials Database"}, "values": {"refractive_index_at_long_wavelengths": 1.67, "electronic_permittivity": 2.79, "refractive_index_at_589_nm": 1.69, "refractive_index_at_589_nm_by_polarisation": {"along b": 1.68, "at 23° from a": 1.69, "at 35° from c": 1.7}, "birefringence_at_long_wavelengths": 0.019, "birefringence_at_589_nm": 0.02, "abbe_number": 48, "onset_of_direct_absorption_at_1_per_μm_eV": 3.57, "onset_above_band_gap_eV": 0.09, "onset_of_direct_absorption_at_10_per_μm_eV": 5.97, "direct_absorption_at_589_nm_per_μm": 0, "efficiency_of_an_ideal_solar_cell_0.5_μm_thick_by_direct_absorption_percent": 0.7}, "ground_state": {"method": "r²SCAN", "program": "dft", "energy_above_hull_meV_per_atom": 0, "magnetic_order": "ferromagnetic", "kind_of_order_is_decided_in_this_method": false}, "notes_on_the_results": {"notes": ["Every transition is moved up by 2.94 eV, which makes the least direct gap 3.57 eV, as in HSE06. The band gap in HSE06 is 3.48 eV, and without phonons nothing is absorbed between the two.", "The transition across r²SCAN's least direct gap, at the zone-boundary point k = (0.5, 0.5, 0), is weak: its Kane energy 2|p|²/m is 0.02 eV, as a mean over polarisations. No transition at that point up to 3.0 eV higher has a mean Kane energy of 1 eV.", "Some polarisation reaches 1 per μm at 3.57 eV, and at 4.44 eV all of them do, a spread of 0.87 eV. The first polarisation lies along c and the last at 5° from c, 4° apart. In between, the strongest absorption falls back to 0.34 per μm, at 3.98 eV.", "Up to 11 eV, the mean ε₂, smoothed, has peaks of 0.36 at 4.7 eV and 0.39 at 6.0 eV.", "The shift exceeds the gap that it corrects, so the strength of the absorption near the edge is uncertain. Where that absorption is strong, the index is uncertain too, even at long wavelengths. In a magnet one shift for all transitions is crude, and those within an ion's own shell, which colour many such crystals, are missing. r²SCAN misplaces the f levels of Eu, so the transitions from or to them are unreliable.", "The remaining notes are on the crystal's structure and ground state.", "Its Eu has a moment of about 6 μB, which marks it as trivalent, or nearly so. The real trivalent ion has no moment in its ground state, since its orbital moment, which is left out here, cancels its spin. r²SCAN also puts its one empty majority-spin 4f level at or just above the Fermi level, which closes any real gap or makes it far too narrow.", "The magnetic order is undecided, since the lowest states are too close to rank with confidence."]}, "run_times": {"this_property": ["HSE06 single point with band energies (18 atoms, 45 k-points, bands at 8 k-points, spin-polarised): 98 s on 16 vCPUs (AMD EPYC).", "r²SCAN single point with independent-particle optics, 2 runs (18 atoms, 192 k-points, spin-polarised): 1.7 min (1 k-point for the optics, 55 empty bands) and 12 min (83 empty bands) on 16 vCPUs.", "Together these used 4.1 vCPU-hours."]}}